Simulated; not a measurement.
{"formula": "C9H6Cu3O9", "space_group": "P2_1/m", "property": "Bader charges", "method": {"name": "r²SCAN+rVV10, with Bader's analysis of the density", "program": "our DFT code", "known_error": "In our tests on over 100 crystals, our DFT code's and VASP's mean charges of an element differed by 0.01 e in the median, and by about 0.3 e at most, in perchlorates, where our DFT code's match a calculation with all the electrons."}, "notes": ["Sites are numbered by element in the order of the structure's list, and are given only where an element's atoms differ by 0.05 e or more.", "A Bader charge is not an oxidation state: in a salt it's usually smaller, and in an alloy it also counts how the atoms share the space.", "Our own script averages the atoms' charges, and gives any maximum of the density on a bond between two like atoms of a non-metal or metalloid to those atoms.", "The remaining notes are on the crystal's structure and ground state.", "r²SCAN binds monovalent Cu in oxides too weakly against divalent Cu and the metal, by about 0.1 eV for each Cu atom in our test against measurement. So it makes Cu₂O unstable against CuO and Cu, though the real one is stable.", "Without a U, the gap in r²SCAN+rVV10 of a compound with moments on an open d shell can be several times too narrow.", "r²SCAN+rVV10 can choose the wrong magnetic order, or give one to a crystal that really has none."], "caution": "The crystal's structure or ground state is in some doubt; see the notes after the results.", "structure": {"cell": {"a": 3.539, "b": 14.009, "c": 10.792, "beta": 96.25}, "sites": [["Cu", "2a", 0, 0, 0], ["Cu", "4f", 0.4307, 0.1304, 0.2255], ["H", "2e", 0.3064, 0.25, 0.0618], ["H", "2e", 0.6587, 0.25, 0.8643], ["H", "4f", 0.1309, 0.6536, 0.9242], ["H", "4f", 0.1501, 0.0968, 0.5452], ["C", "2e", 0.118, 0.25, 0.5342], ["C", "2e", 0.5068, 0.25, 0.7717], ["C", "2e", 0.882, 0.25, 0.4107], ["C", "4f", 0.223, 0.1637, 0.5922], ["C", "4f", 0.4183, 0.1637, 0.7115], ["C", "4f", 0.4599, 0.572, 0.226], ["O", "2e", 0.4833, 0.25, 0.1365], ["O", "4f", -0.0161, 0.0981, 0.118], ["O", "4f", 0.2087, 0.6692, 0.6354], ["O", "4f", 0.3648, 0.5764, 0.1086], ["O", "4f", 0.4622, 0.0012, 0.293]], "relaxed_in": "r²SCAN+rVV10", "starting_structure": "a measured one from the Crystallography Open Database"}, "values": {"mean_charges_e": {"Cu": 1.25, "H": 0.34, "C": 0.56, "O": -1.2}, "charges_of_unlike_sites_e": {"H1": 0.55, "H2": 0.07, "H3": 0.58, "H4": 0.14, "C1": -0.01, "C2": -0.03, "C3": 1.7, "C4": -0.01, "C5": -0.01, "C6": 1.69, "O1": -1.15, "O2": -1.16, "O3": -1.23, "O4": -1.25, "O5": -1.2}, "mean_basin_volumes_Å3": {"Cu": 10.4, "H": 4.6, "C": 8.1, "O": 14.5}}, "ground_state": {"method": "r²SCAN+rVV10", "program": "our DFT code", "energy_above_hull_meV_per_atom": 160, "magnetic_order": "ferromagnetic", "kind_of_order_is_decided_in_this_method": false}, "notes_on_the_results": {"notes": ["The remaining notes are on the crystal's structure and ground state.", "The magnetic order is undecided, since the lowest states are too close to rank with confidence."]}, "run_times": {"this_property": ["Our DFT code, r²SCAN+rVV10 single point with Bader charges (54 atoms, 108 k-points, spin-polarised): 1.9 min on 16 vCPUs (AMD EPYC)."]}}